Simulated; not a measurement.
{"formula": "Fr4MnSb2Cl12", "space_group": "R-3m", "property": "refractive index and optical absorption", "method": {"name": "r²SCAN+U+rVV10 by independent particles, moved to HSE06's gap, without excitons, local fields, phonons or spin–orbit coupling", "program": "dft", "known_error": "We have no test on magnets, and in our tests on 54 other crystals with direct gaps over 1.2 eV, it missed the refractive index measured below the gap by 3% on average."}, "notes": ["In a magnet one shift for all transitions is crude, and those within an ion's own shell, which colour many such crystals, are missing. If p, d or f levels of Sb form a band edge, spin–orbit coupling mixes them, which can brighten a weak or forbidden transition, though not one that parity forbids, and can shrink the spread between polarisations.", "Spin–orbit coupling, which is left out, narrows the band gap by an estimated 0.07 eV, and may move the onsets by as much.", "The onsets share the error of HSE06's gap. We have no test on such magnets, and in our tests on 44 magnetic insulators of 3d metals HSE06 missed the measured gap by 0.7 eV on average.", "The remaining notes are on the crystal's structure and ground state.", "Nearly all the compounds of Fr from which the hull is built are copies of like elements' compounds, so a missing competing phase is likelier than usual.", "In our tests on five chlorides and bromides, the gap in r²SCAN with a U was up to 1.5 eV too narrow.", "r²SCAN+U+rVV10 can choose the wrong magnetic order, or give one to a crystal that really has none."], "caution": "Some of these results are doubtful; see the notes after them.", "values": {"refractive_index_at_long_wavelengths": 1.91, "electronic_permittivity": 3.65, "refractive_index_at_589_nm": 1.98, "refractive_index_at_589_nm_by_polarisation": {"across c": 1.98, "along c": 1.97}, "birefringence_at_long_wavelengths": 0.01, "birefringence_at_589_nm": 0.015, "abbe_number": 18, "onset_of_direct_absorption_at_1_per_μm_eV": 3.75, "onset_above_band_gap_eV": 0.37, "onset_of_direct_absorption_at_10_per_μm_eV": 4.09, "direct_absorption_at_589_nm_per_μm": 0, "efficiency_of_an_ideal_solar_cell_0.5_μm_thick_by_direct_absorption_percent": 0.5}, "structure": {"cell": {"a": 7.523, "c": 36.602}, "sites": [["Fr", "6c", 0, 0, 0.1236], ["Fr", "6c", 0, 0, 0.374], ["Mn", "3a", 0, 0, 0], ["Sb", "6c", 0, 0, 0.2467], ["Cl", "18h", 0.1587, 0.8413, 0.2086], ["Cl", "18h", 0.1575, 0.8425, 0.96]], "relaxed_in": "r²SCAN+U+rVV10 (U = 1.7 eV on Mn)", "starting_structure": "a guess, made by putting other elements into another crystal's structure, with its cell estimated from like compounds, by learned potentials and a fit to DFT's volumes"}, "ground_state": {"method": "r²SCAN+U+rVV10", "program": "dft", "energy_above_hull_meV_per_atom": 0, "magnetic_order": "antiferromagnetic"}, "notes_on_the_results": {"notes": ["Every transition is moved up by 0.57 eV, which makes the least direct gap 3.41 eV, as in HSE06. The band gap in HSE06 is 3.37 eV, and without phonons nothing is absorbed between the two. The calculated cell, of 38 atoms, is nearly 4 copies of a smaller one, whose bands it folds together, so the least direct gap here may be an indirect gap of that smaller cell.", "The transition across r²SCAN+U+rVV10's least direct gap is forbidden or nearly so: its Kane energy 2|p|²/m is under 0.01 eV. The first transition at that point whose mean Kane energy is 1 eV or more lies 0.79 eV higher.", "Direct absorption that is under 1 per μm, but can still matter in a thick piece, begins at the least direct gap of 3.41 eV.", "Some polarisation reaches 1 per μm at 3.69 eV, and at 3.85 eV all of them do, a spread of 0.16 eV. By axis, it is first reached at 3.72 eV across c and 3.82 eV along c.", "Up to 10 eV, the mean ε₂, smoothed by 0.1 eV, has peaks of 3.6 at 4.6 eV, 2.7 at 5.5 eV and 3.5 at 7.0 eV.", "The order of its spins splits polarisations that the given structure makes alike, so the spread of the onsets is unsure, and the birefringence may owe something to that order.", "The remaining notes are on the crystal's structure and ground state.", "The spins lie 7.5 Å or more apart and hardly couple, so they would be paramagnetic at all but the lowest temperatures."]}, "run_times": {"this_property": ["HSE06 single point with band energies (38 atoms, 6 k-points, bands at 3 k-points, spin-polarised): 2.0 min on 32 vCPUs (Intel Xeon).", "r²SCAN+U+rVV10 single point with independent-particle optics (38 atoms, 64 k-points, 217 empty bands, k·p interpolation between the k-points, spin-polarised): 80 min on 32 vCPUs (Intel Xeon).", "r²SCAN+U+rVV10 single point with independent-particle optics (38 atoms, 64 k-points, 1 k-point for the optics, 95 empty bands, spin-polarised): 3.8 min on 16 vCPUs (Intel Xeon).", "Together these used 45 vCPU-hours."]}}